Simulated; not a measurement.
{"step": "H in the O vacancy + H on a nearby anion → the vacancy + H₂, in a cell of charge +2", "site": "a vacancy of O", "place": "2.7 Å into the amorphous InGaZn₄O₇ from interface 1, amorphous InGaZn₄O₇ under amorphous HfO₂", "stack": "amorphous HfO₂ on amorphous InGaZn₄O₇", "series": ["the reactions of one O vacancy (at O84, a vacancy of O) in a stack of amorphous HfO₂ on amorphous InGaZn₄O₇, by the reagent", "the step H in the O vacancy + H on a nearby anion → the vacancy + H₂, in a cell of charge +2, at the O vacancy of amorphous InGaZn₄O₇ in a stack of amorphous HfO₂ on amorphous InGaZn₄O₇, by its depth at interface 1, amorphous InGaZn₄O₇ under amorphous HfO₂"], "model": "The clean cell has 263 atoms and is 11.0 × 11.0 Å in the plane. It repeats 14 Å of amorphous InGaZn₄O₇ and 12 Å of amorphous HfO₂, with no vacuum. The periodic stack has 14 Å of amorphous InGaZn₄O₇ and 12 Å of amorphous HfO₂, with two abrupt interfaces and no hydrogen. Both glasses were melted and quenched together, with walls to keep their cations from mixing, on the learned potential NEP89, and then annealed on the learned potential PET-MAD, while a restraint kept the layers from polarising along the normal. This one was chosen from 10 that r²SCAN relaxed, by their energies, gaps, built-in fields and odd coordinations. r²SCAN aged it by keeping whichever of 560 local disturbances lowered it, and relaxed its atoms and its period at a fixed area. It is one model of many possible local structures.", "method": "Plane-wave PAW DFT in our DFT code, with waves that fade out about a cutoff of 510 eV and end at 561, the one k-point (¼, ¼, ¼) and 0.01 eV of Gaussian smearing. A model of springs sketched routes for this step, with its possible partners and the sides from which they meet. A learned potential followed those, and proposed 4 routes. The meta-GGA r²SCAN took a single point at each one's top, and relaxed the ends of each, with all atoms free in a fixed lattice. It ran a climbing-image nudged elastic band of five inner images on 2 of them, and the one with about the lowest top is given, with a preference for the named bonds and for low ends. That path dipped under an end, so it was run again from the dip. The screened hybrid HSE06 then relaxed that route's ends and band again. The values in the double range-separated hybrid HISS are single points on HSE06's structures. A charge's periodic images are removed by this study's own solution of Komsa and Pasquarello's model for layered dielectrics. A band edge is the bulk's in the same functional, lined up by the potential in its layer. Every functional's start, top and end were solved with a search for lower electronic states. This is one step at one site of one model, and another mechanism can be lower. The energies have no vibrations, tunnelling or temperature.", "known_errors": "Against 10 measured activation energies of H₂'s reaction with dangling bonds and of the H's loss, with zero-point terms, HSE06 was 0.35 eV off on average (16% of their size). That missed our marks, but beat predicting no change between like cases. The others' mean misses were: HISS 0.36 eV (17%), r²SCAN 0.39 eV (18%). At the Si and Ge of a channel, its barriers counted from H₂ in the gas were on average 0.33 eV too low (21%), and its energies to free an H atom 0.48 eV too high (18%). Some of the measured barriers count from H₂ dissolved in the oxide, which could move that first error by 0.1 eV (6%) either way. Those are all in Si, SiGe, SiC or SiO₂, and no other material's, passivant's or step's energy was checked. In 162 cases drawn at random, a wider search from another seed found a top over 0.1 eV lower in r²SCAN for 11, by up to 1.05 eV (65% of its barrier). In 124 cases, VASP's r²SCAN barrier on the same structures differed by 0.01 eV on average (0.9%).", "notes": ["The two paths differ in whether Zn59–O83 changes, so some of the functionals' spread may come from that."], "conventions": "The reaction energy is the end's less the start's. Each is this route's own local minimum, with the reactants or the products side by side, and their lowest form can lie well under it. Atoms keep their numbers in the clean stack, but for added ones and the site's own H, which follow those, and z runs across the layers. Each near atom is given in one periodic image, so a bond may cross the cell's edge. An IAO charge is an atom's charge in our DFT code's intrinsic atomic orbitals. This thin cell's gap is wider than the bulk's, so it can hold a carrier on atoms that it would leave in a thick layer.", "bonds_in_HSE06": {"broken": ["Zn31–H264", "Zn35–H264", "O76–H265"], "formed": ["Zn35–O98", "H264–H265"]}, "barrier_eV": {"HSE06": 0.7, "HISS": 0.77, "r²SCAN": 0.64}, "reverse_barrier_eV": {"HSE06": 0.23, "HISS": 0.26, "r²SCAN": 0.22}, "reaction_energy_eV": {"HSE06": 0.47, "HISS": 0.51, "r²SCAN": 0.42}, "agreement_of_the_functionals": {"spread_of_the_barrier": "0.13 eV, or 19% of HSE06's barrier", "all_give_the_reaction_energy_one_sign": true}, "paths": {"HSE06": {"distance_along_it_angstrom": [0.0, 1.22, 2.28, 3.5, 4.53, 5.3, 6.09], "uncorrected_energy_eV": [0.0, 0.15, 0.07, 0.3, 0.69, 0.54, 0.47], "lengths_angstrom": {"Ga7–H264": [3.05, 3.45, 3.64, 3.07, 2.88, 3.1, 3.54], "Zn24–H264": [2.22, 2.67, 2.93, 2.22, 2.37, 2.19, 2.18], "Zn31–H264": [1.76, 1.67, 1.73, 1.67, 1.78, 2.05, 2.26], "Zn35–O98": [3.08, 2.27, 2.11, 1.99, 2.06, 2.12, 2.15], "Zn35–H264": [1.68, 1.72, 1.76, 2.83, 2.73, 2.66, 2.56], "O76–H265": [0.96, 0.96, 0.97, 0.98, 1.31, 1.86, 2.23], "H264–H265": [2.59, 2.24, 1.46, 1.46, 0.91, 0.77, 0.76]}}, "r²SCAN": {"distance_along_it_angstrom": [0.0, 0.92, 2.47, 2.79, 3.62, 4.57, 5.41], "uncorrected_energy_eV": [0.0, 0.26, 0.29, 0.33, 0.64, 0.46, 0.41], "lengths_angstrom": {"Ga7–H264": [3.03, 3.01, 3.01, 2.96, 2.86, 3.15, 3.55], "Zn24–H264": [2.18, 1.96, 2.11, 2.15, 2.33, 2.15, 2.15], "Zn31–H264": [1.76, 1.67, 1.66, 1.66, 1.77, 2.08, 2.26], "Zn35–O98": [3.1, 2.25, 2.0, 2.0, 2.05, 2.14, 2.14], "Zn35–H264": [1.67, 2.33, 2.94, 2.93, 2.76, 2.67, 2.56], "Zn59–O83": [2.19, 2.18, 2.17, 2.16, 2.18, 2.23, 2.59], "O76–H265": [0.97, 0.97, 0.99, 0.99, 1.31, 1.96, 2.23], "H264–H265": [2.61, 2.52, 1.48, 1.43, 0.92, 0.77, 0.76]}}}, "hydrogen's_vibrations_in_r²SCAN": {"moving_atoms_with_all_others_held": ["H264", "H265"], "harmonic_modes_per_cm": {"start": [710, 751, 808, 1086, 1374, 3574], "top": ["359i", 464, 817, 1195, 1323, 2042], "end": [340, 474, 551, 594, 809, 4057]}, "zero_point_energy_to_add_eV": {"barrier": {"H": -0.152, "D": -0.108}, "reverse_barrier": {"H": -0.061, "D": -0.043}, "reaction_energy": {"H": -0.092, "D": -0.065}}}, "rates": {"about": "Estimates as (kT/h) exp(−barrier/kT), with any zero-point term above, and with no entropy or tunnelling. They are for atoms that already lie as at that end, so the supply of a reactant isn't in them. A barrier under 0.15 eV has none, nor has a path with no top between its ends, or an end that is held or that lies over a dip. The isotope ratio is from the harmonic partition functions of the modes above. An error of 0.1 eV is a factor of 18 at 125 °C, and of 6 at 400 °C.", "forward at 125 °C": {"log10_per_second": {"HSE06": 6.0, "HISS": 5.1, "r²SCAN": 6.7}, "spread_in_decades": 1.6, "rate_over_that_with_D_for_every_moving_H": 3.8}, "forward at 400 °C": {"log10_per_second": {"HSE06": 9.0, "HISS": 8.5, "r²SCAN": 9.5}, "spread_in_decades": 1.0, "rate_over_that_with_D_for_every_moving_H": 2.4}, "reverse at 125 °C": {"log10_per_second": {"HSE06": 10.8, "HISS": 10.4, "r²SCAN": 10.9}, "spread_in_decades": 0.5, "rate_over_that_with_D_for_every_moving_H": 2.5}, "reverse at 400 °C": {"log10_per_second": {"HSE06": 11.9, "HISS": 11.7, "r²SCAN": 12.0}, "spread_in_decades": 0.3, "rate_over_that_with_D_for_every_moving_H": 2.1}}, "electrons_in_HSE06": {"gap of amorphous InGaZn₄O₇, eV": 2.47, "start": {"iao_charges": {"H264": -0.57, "H265": 0.38, "Ga7": 0.99, "Zn35": 1.43, "Zn24": 1.5, "Zn31": 1.44, "O76": -0.9}}, "top": {"iao_charges": {"H264": -0.29, "H265": 0.16, "Ga7": 0.99, "Zn35": 1.49, "Zn24": 1.5, "Zn31": 1.48, "O76": -1.05}}, "end": {"iao_charges": {"H264": 0.0, "H265": -0.01, "Ga7": 0.99, "Zn35": 1.49, "Zn24": 1.5, "Zn31": 1.48, "O76": -1.15}}}, "ends_in_HSE06": {"start": [{"atom": "H264", "bonds_angstrom": {"Zn35": 1.681, "Zn31": 1.758}, "bond_angles_degrees": [102.1]}, {"atom": "H265", "bonds_angstrom": {"O76": 0.964}}, {"atom": "Ga7", "bonds_angstrom": {"O118": 1.815, "O230": 1.825, "O101": 1.861, "O123": 1.938}, "bond_angles_degrees": [98.8, 103.2, 111.0, 113.3, 114.2, 115.0]}, {"atom": "Zn35", "bonds_angstrom": {"H264": 1.681, "O220": 1.884, "O104": 1.946, "O76": 2.262}, "bond_angles_degrees": [77.4, 107.4, 108.3, 114.6, 116.2, 128.1]}, {"atom": "Zn24", "bonds_angstrom": {"O68": 2.029, "O129": 2.036, "O230": 2.051, "O78": 2.144}, "bond_angles_degrees": [86.5, 89.3, 96.5, 99.5, 99.6, 162.9]}, {"atom": "Zn31", "bonds_angstrom": {"H264": 1.758, "O101": 1.944, "O201": 1.961, "O95": 2.008}, "bond_angles_degrees": [91.8, 97.6, 107.3, 113.2, 117.8, 127.4]}, {"atom": "O76", "bonds_angstrom": {"H265": 0.964, "Ga11": 1.881, "Zn39": 2.118, "Zn35": 2.262}, "bond_angles_degrees": [95.8, 98.4, 103.9, 114.0, 114.8, 130.2]}], "end": [{"atom": "H264", "bonds_angstrom": {"H265": 0.764}}, {"atom": "H265", "bonds_angstrom": {"H264": 0.764}}, {"atom": "Ga7", "bonds_angstrom": {"O118": 1.811, "O230": 1.829, "O101": 1.868, "O123": 1.928}, "bond_angles_degrees": [98.0, 104.2, 109.2, 113.6, 114.5, 116.3]}, {"atom": "Zn35", "bonds_angstrom": {"O220": 1.866, "O104": 1.913, "O76": 2.016, "O98": 2.146}, "bond_angles_degrees": [81.4, 81.4, 112.9, 119.2, 123.9, 124.1]}, {"atom": "Zn24", "bonds_angstrom": {"O129": 1.975, "O230": 2.009, "O68": 2.017, "O78": 2.129}, "bond_angles_degrees": [89.1, 93.5, 97.8, 101.2, 103.9, 156.1]}, {"atom": "Zn31", "bonds_angstrom": {"O95": 1.921, "O101": 1.921, "O201": 1.944}, "bond_angles_degrees": [109.0, 116.3, 122.9]}, {"atom": "O76", "bonds_angstrom": {"Ga11": 1.84, "Zn39": 1.969, "Zn35": 2.016}, "bond_angles_degrees": [85.2, 102.3, 149.1]}]}, "near_atoms_in_HSE06_angstrom": {"start": {"H265": [-0.58, -0.67, -1.36], "H264": [-0.14, 0.53, 0.9], "O76": [0.31, -0.94, -1.08], "Zn31": [-1.89, 0.57, 0.68], "Zn35": [0.14, -1.1, 1.17], "Zn39": [1.36, 0.45, -2.28], "O118": [0.06, 1.83, -2.22], "O68": [2.63, 1.02, 1.13], "Zn24": [1.08, 2.17, 1.78], "Ga11": [0.72, -2.74, -1.45], "O101": [-2.02, 2.38, -0.03], "O104": [-1.45, -2.14, 1.57], "Ga7": [-0.49, 2.96, -0.92], "O95": [-3.0, -0.61, -0.5], "O220": [1.6, -1.89, 2.06], "O201": [-2.19, 0.48, 2.61], "Zn62": [-2.28, -2.45, -0.29], "Zn36": [3.12, -0.85, 1.36], "O98": [-0.44, -3.66, -0.44], "O230": [0.9, 3.43, 0.17], "O236": [0.43, 0.41, 3.73], "O143": [2.5, -2.83, -1.04], "Ga6": [-2.09, -1.31, 3.19], "O89": [0.97, -0.69, -3.91], "O78": [-0.65, 2.87, 2.83], "Zn34": [-2.07, 3.65, 1.63], "In19": [-1.06, 2.76, -3.75], "Zn33": [-4.85, -0.32, 0.48], "O123": [-1.14, 4.4, -2.03], "O129": [2.12, 3.62, 2.76], "O240": [-1.4, 5.17, 0.59], "In21": [0.65, -5.48, -0.15], "Zn26": [0.38, 4.42, 3.46], "Zn28": [3.09, 4.54, 1.45]}, "top, those over 0.1 Å from the start": {"H265": [0.0, 0.0, 0.0], "H264": [-0.18, 0.6, 0.66], "O76": [0.41, -0.92, -0.84], "Zn31": [-1.96, 0.54, 0.6], "Zn35": [0.23, -2.08, 0.98], "Zn39": [1.24, 0.35, -2.15], "O118": [0.15, 1.91, -2.24], "Ga11": [0.74, -2.59, -1.56], "O104": [-1.57, -2.24, 1.57], "O95": [-3.11, -0.62, -0.49], "O220": [1.67, -1.99, 2.12], "O98": [-0.3, -3.53, -0.37]}, "end, those over 0.1 Å from the start": {"H265": [0.23, 0.51, 0.86], "H264": [-0.06, 0.55, 1.57], "O76": [0.26, -0.93, -0.85], "Zn31": [-2.08, 0.49, 0.56], "Zn35": [0.22, -1.91, 0.91], "Zn39": [1.17, 0.32, -2.06], "O118": [0.2, 1.95, -2.27], "Zn24": [1.17, 2.33, 1.77], "Ga11": [0.68, -2.56, -1.57], "O101": [-1.92, 2.3, -0.05], "O104": [-1.56, -2.22, 1.56], "O95": [-3.15, -0.68, -0.52], "O201": [-2.12, 0.47, 2.5], "O98": [-0.32, -3.54, -0.38], "Zn33": [-4.95, -0.32, 0.45], "O129": [2.16, 3.72, 2.77]}}, "other_routes_in_r²SCAN": ["Its top lies 0.11 eV over the given one's."], "run_times": ["r²SCAN relaxation in our DFT code (263 atoms): 108 s on 16 vCPUs (AMD EPYC).", "r²SCAN single point with a search for lower states in our DFT code, 4 runs (263 to 264 atoms): 173 to 331 s each on 32 vCPUs (AMD EPYC, Intel Xeon).", "sketches of the reaction's routes from a model of springs: 6 s on 2 vCPUs (AMD EPYC).", "searches for saddles and their ends with a learned potential, and not DFT (264 atoms): 70 s on one shared H100.", "r²SCAN single point in our DFT code, 4 runs (264 atoms): 70 to 147 s each on 16 vCPUs (AMD EPYC, Intel Xeon).", "r²SCAN relaxation of a reaction's end in our DFT code, 10 runs (264 atoms): 208 to 603 s each on 16 vCPUs (AMD EPYC, Intel Xeon).", "r²SCAN elastic band in our DFT code, 3 runs (264 atoms): 1,189 to 2,515 s each on 32 vCPUs (AMD EPYC, Intel Xeon).", "HSE06 relaxation in our DFT code (263 atoms): 42 s on one H200.", "HSE06 single point with a search for lower states in our DFT code (263 atoms): 1,211 s on 32 vCPUs (AMD EPYC).", "HSE06 relaxation of a reaction's end in our DFT code, 2 runs (264 atoms): 24 to 26 s each on one H200.", "HSE06 elastic band in our DFT code (264 atoms): 153 s on one H200.", "HSE06 single point with a search for lower states in our DFT code, 3 runs (264 atoms): 59 to 63 s each on one H200.", "HISS single point with a search for lower states in our DFT code, 3 runs (264 atoms): 78 to 106 s each on one H200.", "HISS single point with a search for lower states in our DFT code (263 atoms): 1,617 s on 32 vCPUs (AMD EPYC).", "r²SCAN displacements of hydrogen in our DFT code, 3 runs (264 atoms): 423 to 542 s each on 16 vCPUs (AMD EPYC)."]}